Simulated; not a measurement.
{"formula": "CaCu2Ga", "space_group": "R-3m", "property": "electric field gradients and quadrupole couplings", "method": {"name": "r²SCAN", "program": "dft", "known_error": "In our tests on 74 crystals, 83 quadrupole couplings of various elements lay typically 10% from the measured ones, and within 25% four times in five, though small ones can be far off."}, "notes": ["The gradients are for atoms at rest. Vzz is the tensor's principal value of largest size. A coupling is the size of eQVzz/h, for the isotope's tabulated quadrupole moment Q (Stone, IAEA, INDC(NDS)-0833, 2021)."], "caution": "Some of these results are doubtful; see the notes after them.", "values": {"sites": {"Ca": {"Vzz_1e21_V_per_m2": -2.84, "asymmetry": 0.0, "isotope": "43Ca", "quadrupole_coupling_size_MHz": 2.8, "highest_NQR_line_MHz": 0.6}, "Cu": {"Vzz_1e21_V_per_m2": 6.27, "asymmetry": 0.0, "Vzz_axis": "along c", "isotope": "63Cu", "quadrupole_coupling_size_MHz": 33.4, "highest_NQR_line_MHz": 16.7}, "Ga": {"Vzz_1e21_V_per_m2": 10.1, "asymmetry": 0.0, "isotope": "69Ga", "quadrupole_coupling_size_MHz": 41.6, "highest_NQR_line_MHz": 20.8}}}, "structure": {"cell": {"a": 4.195, "c": 14.89}, "sites": [["Ca", "3a", 0, 0, 0], ["Cu", "6c", 0, 0, 0.1917], ["Ga", "3b", 0, 0, 0.5]], "relaxed_in": "r²SCAN", "starting_structure": "a calculated one from the Alexandria database"}, "ground_state": {"method": "r²SCAN", "program": "dft", "energy_above_hull_meV_per_atom": 13, "magnetic_order": "none"}, "notes_on_the_results": {"notes": ["By Löwdin's projections, Cu's d orbitals hold 9.74 electrons, and dxy + dx²−y² − (dxz + dyz)/2 − dz² is −0.05, with z along the axis of Vzz. These counts move charge from anions to cations, so they compare only between sites with like neighbours, and to about 0.03 electron. A positive imbalance makes Vzz more positive, but uneven p orbitals, which aren't counted, often outweigh it.", "At Ca and Ga, a coarser mesh of k-points may change the gradient by up to a quarter, or by 0.04 × 10²¹ V/m² where it is small."]}, "run_times": {"this_property": ["r²SCAN single point with electric field gradients (4 atoms, 15,680 k-points): 26 s on 16 vCPUs (AMD EPYC).", "r²SCAN single point with electric field gradients (4 atoms, 5,600 k-points): 32 s on 4 vCPUs (AMD EPYC).", "r²SCAN single point (4 atoms, 3,125 k-points): 26 s on 4 vCPUs (AMD EPYC).", "Together these used 11 vCPU-minutes."]}}